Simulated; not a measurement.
{"formula": "Zr3NbBi", "space_group": "C2/m", "property": "Bader charges", "method": {"name": "r²SCAN, with Bader's analysis of the density", "program": "our DFT code", "known_error": "In our tests on over 100 crystals, our DFT code's and VASP's mean charges of an element differed by 0.01 e in the median, and by about 0.3 e at most, in perchlorates, where our DFT code's match a calculation with all the electrons."}, "notes": ["Sites are numbered by element in the order of the structure's list, and are given only where an element's atoms differ by 0.05 e or more.", "A Bader charge is not an oxidation state: in a salt it's usually smaller, and in an alloy it also counts how the atoms share the space.", "Our own script averages the atoms' charges, and gives any maximum of the density on a bond between two like atoms of a non-metal or metalloid to those atoms.", "Electrons between the atoms, as in an electride, count as an atom's unless the density has a maximum there.", "The values leave out spin–orbit coupling."], "values": {"mean_charges_e": {"Zr": 0.69, "Nb": -0.8, "Bi": -1.28}, "charges_of_unlike_sites_e": {"Zr1": 0.74, "Zr2": 0.56, "Zr3": 0.77}, "mean_basin_volumes_Å3": {"Zr": 19.7, "Nb": 24.3, "Bi": 31.1}}, "structure": {"cell": {"a": 11.145, "b": 3.694, "c": 11.147, "beta": 94.53}, "sites": [["Zr", "4i", 0.0347, 0, 0.3548], ["Zr", "4i", 0.2507, 0, 0.7207], ["Zr", "4i", 0.4318, 0, 0.1326], ["Nb", "4i", 0.3385, 0, 0.4674], ["Bi", "4i", 0.1404, 0, 0.0869]], "relaxed_in": "r²SCAN", "starting_structure": "a calculated one from the Alexandria database"}, "ground_state": {"method": "r²SCAN", "program": "our DFT code", "energy_above_hull_meV_per_atom": 95, "magnetic_order": "none"}, "run_times": {"this_property": ["Our DFT code, r²SCAN single point with Bader charges (10 atoms, 450 k-points): 20 s on 16 vCPUs (AMD EPYC)."]}}